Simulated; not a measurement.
{"formula": "Zr5Co2Pd", "space_group": "I4/mcm", "property": "altermagnetism and spin splitting", "method": {"name": "r²SCAN", "program": "dft", "known_error": "Its classing of a given order agreed with a second analysis for all 137 antiferromagnets in our tests, so it is as sure as the calculated order and structure."}, "notes": ["The remaining notes are on the crystal's structure and ground state.", "r²SCAN puts the magnetic metals Cr, Fe and Co too low in energy beside many of their compounds, so one that has been made can seem unstable, most of all where that element is among its competing phases."], "caution": "Some of these results are doubtful; see the notes after them.", "structure": {"cell": {"a": 7.267, "c": 11.246}, "sites": [["Zr", "4c", 0, 0, 0], ["Zr", "16l", 0.1562, 0.6562, 0.1411], ["Co", "8h", 0.3718, 0.8718, 0], ["Pd", "4a", 0, 0, 0.25]], "relaxed_in": "r²SCAN", "starting_structure": "a calculated one from the Alexandria database"}, "values": {"is_altermagnet": false, "largest_spin_moment_within_a_sphere_μB": 0.39, "best_other_order_less_best_altermagnet_meV_per_magnetic_atom": -0.6}, "ground_state": {"method": "r²SCAN", "program": "dft", "energy_above_hull_meV_per_atom": 65, "magnetic_order": "antiferromagnetic", "kind_of_order_is_decided_in_this_method": false}, "notes_on_the_results": {"notes": ["In the calculated order, spins are opposed in all of the Co–Co pairs at 2.64 Å. The real crystal's pattern can be another.", "It isn't an altermagnet, since a translation takes one spin's atoms to the other's, which makes the two spins' bands the same at every k-point. Of the orders that were searched, the best altermagnet lies within 4 meV per Co of it, which is too close to rank. That compares the best order of each sort on the structure and k-points of the search's rougher runs, and so leaves out what each gains by relaxing.", "The remaining notes are on the crystal's structure and ground state.", "The magnetic order is undecided, since the lowest states are too close to rank with confidence. DFT often gives a metal weak moments that the real one lacks, so this one's may not be real."]}}